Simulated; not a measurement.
{"formula": "Cs3ZnCl5", "space_group": "I4/mcm", "property": "spin–orbit splittings at the band edges", "method": {"name": "r²SCAN with spin–orbit coupling", "program": "dft", "known_error": "In our tests on 11 semiconductors with no atom heavier than tellurium, r²SCAN's split-off energies were typically 5% under the measured ones (in Carrier and Wei, arXiv:cond-mat/0403409), while its gaps are usually too narrow, and its spin splittings have had only one test against measurement (Sakano et al., arXiv:1205.3005)."}, "notes": ["The bands, and so the gap, were made self-consistent with spin–orbit coupling, with no atom moved.", "The crystal has an inversion, which with time reversal keeps every level twofold, so no band's spins are split.", "The remaining notes are on the crystal's structure and ground state.", "The gap of a halide in r²SCAN+rVV10 is typically 25 to 35% too narrow, by our tests."], "caution": "Some of these results are doubtful; see the notes after them.", "values": {"r²SCAN_gap_without_the_coupling_eV": 5.14, "r²SCAN_gap_with_the_coupling_eV": 5.11, "valence_top_at": "Γ", "conduction_bottom_at": "Γ", "valence_spin_splitting_meV": 0, "valence_spin_splitting_coefficient_α_eV_Å": 0, "conduction_spin_splitting_meV": 0, "conduction_spin_splitting_coefficient_α_eV_Å": 0}, "structure": {"cell": {"a": 9.095, "c": 14.392}, "sites": [["Cs", "4a", 0, 0, 0.25], ["Cs", "8h", 0.161, 0.661, 0], ["Zn", "4b", 0, 0.5, 0.25], ["Cl", "4c", 0, 0, 0], ["Cl", "16l", 0.1423, 0.6423, 0.342]], "relaxed_in": "r²SCAN+rVV10", "starting_structure": "a measured one from the Crystallography Open Database"}, "ground_state": {"method": "r²SCAN+rVV10", "program": "dft", "energy_above_hull_meV_per_atom": 0, "magnetic_order": "none"}, "notes_on_the_results": {"notes": ["Without the coupling, the valence edge at Γ has three levels within 60 meV. With it, the second pair of levels there lies 29 meV lower than the first, and the third 112 meV lower. The closest fit to one threefold level has a split-off energy of 82 meV. That doesn't count as a value, since without the coupling another level lies only 258 meV beyond them, and may be among those pairs.", "Without the coupling, the conduction edge isn't a threefold level that lies clear of the other bands, so it gets no split-off energy."]}, "run_times": {"this_property": ["r²SCAN single point, 2 runs (18 atoms): 13 s (16 k-points) and 20 s (75 k-points) on 4 vCPUs (AMD EPYC).", "r²SCAN single point with band energies (18 atoms, 16 k-points, bands at 37 k-points): 11 s on 16 vCPUs (AMD EPYC).", "r²SCAN single point with band energies (18 atoms, 16 k-points, bands at 17 k-points): 23 s on 4 vCPUs (AMD EPYC).", "r²SCAN+SOC single point with band energies (18 atoms, 16 k-points, with a search for the band edges over many further k-points): 23 s on 16 vCPUs (AMD EPYC).", "Together these used 13 vCPU-minutes."]}}